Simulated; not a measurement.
{"formula": "Ca3Cu2O4Br2", "space_group": "I4/mmm", "property": "phonon spectrum", "method": {"name": "harmonic phonons by finite displacements in r²SCAN+rVV10", "program": "The DFT code for the forces and phonopy 4.13 for the interpolation, with our own scripts for the force constants and sums", "known_error": "In our tests of r²SCAN on magnetic insulators, mostly with a U, the highest optical frequency at Γ, without any longitudinal shift, was typically 1% from the measured one and at worst 35% (17 crystals), and the entropy, which lacks the spins' part, up to 22% too low (4)."}, "notes": ["The force constants are from frozen waves at 8 distinct wavevectors, on a superlattice that is at least 10 Å across.", "Its magnetic state has less symmetry than its space group, as has any distortion that comes with it, which can split modes, and where it makes two kinds of one named point, the softer is listed.", "The LO–TO splitting is from Born charges and ε∞ found by perturbation theory with PBEsol+U, on the crystal as relaxed in PBEsol+U, with a U of 7 eV on Cu, so the longitudinal modes and the highest frequency are less sure than the rest.", "The optical frequencies at Γ are without the shift of the longitudinal modes.", "The sums over the modes are given whether or not the crystal survives to each temperature, and leave out anharmonicity, thermal expansion and the spins' part.", "An instability between the calculated wavevectors could be missed, as could a weak one to a uniform strain.", "The Debye temperature is that of a Debye spectrum with the same mean frequency, and can lie far from the usual one, which rests on the sound waves.", "The dispersion's lines are in the reciprocal axes of the conventional cell, and run from Γ up to the wave that doubles the primitive cell. A point with * is interpolated, which is least sure for the lowest branches, and can make a real mode imaginary. At ζ = 0 the longitudinal modes have their shift for that direction. The moments make some equivalent directions unlike. Each line is only one of those, and its indices don't say which.", "Wavevectors q are in the reciprocal axes of the conventional cell.", "The remaining notes are on the crystal's structure and ground state.", "Without a U, the gap in r²SCAN+rVV10 of a compound with moments on an open d shell can be several times too narrow.", "r²SCAN+rVV10 can choose the wrong magnetic order, or give one to a crystal that really has none."], "caution": "Some of these results are doubtful; see the notes after them.", "structure": {"cell": {"a": 3.838, "c": 23.416}, "sites": [["Ca", "2a", 0, 0, 0], ["Ca", "4e", 0, 0, 0.1326], ["Cu", "4e", 0, 0, 0.4348], ["O", "8g", 0, 0.5, 0.0675], ["Br", "4e", 0, 0, 0.3078]], "relaxed_in": "r²SCAN+rVV10", "starting_structure": "a calculated one from the Materials Project"}, "values": {"has_imaginary_modes": false, "highest_frequency_cm-1": 663, "optical_frequencies_at_gamma_cm-1": [58, 58, 84, 84, 94, 113, 113, 120, 138, 166, 166, 171, 191, 191, 201, 214, 214, 232, 279, 314, 344, 344, 352, 352, 359, 425, 614, 614, 617, 617], "highest_longitudinal_frequency_at_gamma_cm-1": 663, "frequencies_at_zone_boundary_cm-1": {"q = (0, 0, 1)": [25, 26, 29, 45, 45, 83, 92, 92, 109, 109, 134, 137, 167, 167, 184, 190, 190, 201, 214, 214, 234, 279, 324, 344, 344, 352, 352, 425, 430, 614, 614, 617, 617], "q = (1/2, 0, 1/2)": [82, 82, 87, 98, 109, 111, 119, 128, 141, 158, 161, 174, 182, 196, 196, 222, 233, 235, 241, 262, 271, 287, 302, 304, 311, 324, 332, 391, 419, 555, 564, 597, 601], "q = (1/2, 1/2, 0)": [105, 107, 110, 110, 116, 118, 119, 148, 150, 159, 166, 193, 194, 194, 197, 197, 197, 197, 210, 210, 263, 269, 269, 320, 320, 339, 339, 447, 462, 462, 480, 612, 616]}, "dispersion_cm-1": {"(ζ, 0, 0)": {"ζ = 0": [0, 0, 0, 58, 58, 84, 87, 94, 113, 113, 120, 138, 166, 170, 171, 191, 191, 201, 214, 232, 239, 279, 314, 344, 352, 352, 359, 381, 425, 614, 614, 617, 663], "ζ = 1/2*": [82, 82, 87, 100, 107, 110, 120, 128, 141, 158, 161, 174, 182, 196, 196, 222, 233, 235, 241, 262, 271, 287, 302, 304, 311, 324, 332, 391, 419, 555, 564, 597, 601], "ζ = 1": [25, 26, 29, 45, 45, 83, 92, 92, 109, 109, 134, 137, 167, 167, 184, 190, 190, 201, 214, 214, 234, 279, 324, 344, 344, 352, 352, 425, 430, 614, 614, 617, 617]}, "(ζ, ζ, 0)": {"ζ = 0": [0, 0, 0, 58, 58, 84, 87, 94, 113, 113, 120, 138, 166, 170, 171, 191, 191, 201, 214, 232, 239, 279, 314, 344, 352, 352, 359, 381, 425, 614, 614, 617, 663], "ζ = 1/4*": [77, 88, 92, 98, 99, 116, 120, 123, 134, 152, 158, 181, 190, 201, 203, 204, 222, 227, 228, 246, 253, 275, 276, 295, 298, 301, 340, 416, 444, 518, 520, 631, 640], "ζ = 1/2": [105, 107, 110, 110, 116, 118, 119, 148, 150, 159, 166, 193, 194, 194, 197, 197, 197, 197, 210, 210, 263, 269, 269, 320, 320, 339, 339, 447, 462, 462, 480, 612, 616]}, "(0, 0, ζ)": {"ζ = 0": [0, 0, 0, 58, 58, 84, 84, 94, 113, 113, 129, 138, 166, 166, 183, 191, 191, 201, 214, 214, 232, 279, 323, 344, 344, 352, 352, 425, 433, 614, 614, 617, 617], "ζ = 1/2*": [16, 16, 20, 52, 52, 88, 88, 89, 111, 111, 132, 138, 166, 166, 183, 191, 191, 201, 214, 214, 233, 279, 324, 344, 344, 352, 352, 425, 432, 614, 614, 617, 617], "ζ = 1": [25, 26, 29, 45, 45, 83, 92, 92, 109, 109, 134, 137, 167, 167, 184, 190, 190, 201, 214, 214, 234, 279, 324, 344, 344, 352, 352, 425, 430, 614, 614, 617, 617]}}, "density_of_states": {"bin_width_cm-1": 40, "percent_of_modes": [1, 3, 16, 11, 13, 15, 8, 9, 6, 2, 3, 2, 2, 2, 2, 6, 1]}, "mean_frequency_cm-1": 253, "mean_frequency_by_element_cm-1": {"Ca": 201, "Cu": 228, "O": 380, "Br": 104}, "debye_temperature_of_the_mean_frequency_K": 486, "widest_gap_cm-1": 0, "zero_point_energy_meV_per_atom": 47.1, "vibrational_free_energy_meV_per_atom": {"50 K": 47, "100 K": 44, "200 K": 31, "298 K": 8, "600 K": -102, "1000 K": -305}, "vibrational_entropy_J_per_K_mol_atoms": {"50 K": 2.0, "100 K": 7.5, "200 K": 18.2, "298 K": 26.2, "600 K": 42.3, "1000 K": 54.7}, "isochoric_heat_capacity_J_per_K_mol_atoms": {"50 K": 4.6, "100 K": 11.7, "200 K": 18.7, "298 K": 21.5, "600 K": 24.0, "1000 K": 24.6}, "isochoric_specific_heat_at_298_K_J_per_g_K": 0.503, "mean_on_site_force_constant_N_per_m": {"Ca": 104, "Cu": 248, "O": 159, "Br": 55}, "rms_displacement_along_one_axis_at_298_K_Å": {"Ca": 0.089, "Cu": 0.076, "O": 0.092, "Br": 0.106}, "rms_displacement_along_one_axis_at_0_K_Å": {"Ca": 0.049, "Cu": 0.039, "O": 0.059, "Br": 0.047}, "rms_displacement_by_axis_at_298_K_Å": {"Ca": {"c": 0.099, "perpendicular to c": 0.084}, "Cu": {"c": 0.101, "perpendicular to c": 0.06}, "O": {"c": 0.115, "perpendicular to c": 0.078}, "Br": {"c": 0.105, "perpendicular to c": 0.106}}}, "ground_state": {"method": "r²SCAN+rVV10", "program": "dft", "energy_above_hull_meV_per_atom": 0, "magnetic_order": "antiferromagnetic"}, "notes_on_the_results": {"notes": ["The zone's boundary is listed only where a wave doubles the cell. The softest mode there has 32% of its kinetic energy on Cu, 29% on Ca, 23% on Br and 16% on O, and moves the atoms mostly perpendicular to c.", "The spectrum has no gap wider than 6 cm⁻¹.", "The displacements are rough, since they rest on long waves that slide layers, chains or molecules past one another.", "The forces are those of its calculated antiferromagnetic order at 0 K."]}, "run_times": {"this_property": ["r²SCAN+rVV10 single point, 69 runs (spin-polarised): from 17 s (22 atoms, 160 k-points) to 3.9 min (44 atoms, 80 k-points) on 16 vCPUs, summing to 1.8 h.", "PBEsol+U single point, 4 runs (22 atoms, spin-polarised): from 10 s (20 k-points, light settings) to 19 s (36 k-points) on 4 vCPUs (AMD EPYC), summing to 60 s.", "PBEsol+U search for the lowest filling of the orbitals, 2 runs (22 atoms, 9 k-points, spin-polarised, light settings): 7 to 18 s each on 4 vCPUs (AMD EPYC).", "PBEsol+U relaxation, 2 runs (22 atoms, spin-polarised): 13 s (100 k-points, 2 steps) and 19 s (36 k-points, 7 steps) on 16 vCPUs (AMD EPYC).", "PBEsol+U single point with band energies, 4 runs (22 atoms, 100 k-points, spin-polarised): from 17 s (bands at 17 k-points) to 44 s (bands at 91 k-points) on 16 vCPUs (AMD EPYC), summing to 1.9 min.", "PBEsol+U DFPT permittivity and Born charges with their ground state (22 atoms, 72 k-points, further k-points of its own for the field's response, spin-polarised): 62 s on 16 vCPUs (AMD EPYC).", "phonopy, phonon spectrum and thermal properties from given force constants (11 atoms): 6 s on 4 vCPUs (Intel Xeon).", "phonopy, phonon density of states from given force constants (11 atoms): 3 s on 4 vCPUs (Intel Xeon).", "phonopy, phonon dispersion from given force constants (11 atoms): 2 s on 4 vCPUs (Intel Xeon).", "Together these used 30 vCPU-hours."]}}